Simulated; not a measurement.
{"title": "The resistivity that dilute Ge adds to Rh", "method": "Plane-wave PAW DFT in our DFT code, at 570 eV with a Fermi–Dirac smearing of 0.1 eV. In a small cell of 64 sites, r²SCAN relaxed each defect from one or more shaken starts with no symmetry, and the lowest end was searched for lower electronic and magnetic states in each functional but LAK, which is run without spin, and only where r²SCAN finds no moment. A moment that gains under 0.01 eV is dropped. That form, and up to two within 0.2 eV of it, were then relaxed with their symmetry held in a large cell of 216 sites at the crystal's own lattice, which chose between them. The resistivity is that of a lone defect in the infinite metal, to all orders in the large cell's self-consistent potential (on 4×4×4 k-points), and is averaged over its equivalent sites and orientations. One at.% is one defect for each 100 of the crystal's atoms. PBEsol, RPBE and LAK take the same structure, scaled to their own volume of the crystal. It's the cold, dilute limit, with no phonons, clusters or Kondo effect, and with no spin–orbit coupling unless that is named.", "our tests": "In our r²SCAN tests on about ten symmetric defects in six good metals, a denser mesh or a smearing of 0.04 eV changed the resistivity by at most 2%, and a cell of half the size by at most 4% (or 5% for one very weak scatterer). On 28 impurities' places, about twice as many fresh starts of the same kinds found nothing lower by more than about 0.01 eV, but other kinds of start often did. The functionals' spread is no bound on the error. Where H, B, C, N, O, F, P, S, Cl or Ar stands for a host atom, it was also searched from farther off that site. That found a lower form or pair at about one site in five, as their records say. Other guests had that search only in a few roomy hosts. About 600 of the searched sites also had a wider search in VASP, which led to a still lower form or pair at about 4% of them, so some of the rest probably have one too.", "lab check": "This method passed its lab check on elemental metals. The main method differed from the measured residual resistivities of 67 solutes and vacancies, in 12 elemental metals, by 30% on average, where our limit for passing is 35%. The 6 vacancies were off by a factor of 1.6 on average (5 too high), and the 12 solutes in cobalt by a factor of 1.6 on average (11 too low). The worst was a magnetic solute, too low by a factor of 4.9 in r²SCAN, but within a quarter in three other functionals. The main method differed from 6 less certain values, among them Ru's only two, by a factor of 2.3 on average. We found no measurement for Rh, Ir or a compound.", "host": {"formula": "Rh", "structure": "fcc", "space group": "Fm-3m (225)", "a, b and c in r²SCAN, Å": [3.802, 3.802, 3.802]}, "defects": [{"defect": "Ge on the Rh site", "the added resistivity in the dilute limit, in µΩ·cm per at.%, as a mean over directions": {"r²SCAN": 3.34, "PBEsol": 3.39, "RPBE": 3.42, "LAK": 3.33}, "the methods' range, as % of their mean": 3, "that resistivity from the small cell, in r²SCAN": {"relaxed": 3.33, "with the host's atoms left on their sites": 3.32}, "the relaxed defect, in r²SCAN": {"nearest atoms' distances from it, Å (and those of their sites in the perfect crystal)": ["12 Rh at 2.69 (2.69)"], "largest move of a host atom, Å": 0.01, "swelling of the crystal at a fixed number of sites, Å³, from the stress": 0.3, "Bader charge, e": 0.46}, "search": {"starts": 1}}], "series": ["The resistivity of Ge in place of an atom in conductors for wiring", "The resistivity of foreign atoms on the Rh site of Rh"], "structures, in r²SCAN": {"crystal": {"primitive vectors, Å": [[0.0, 1.9011, 1.9011], [1.9011, 0.0, 1.9011], [1.9011, 1.9011, 0.0]], "atoms, Å": ["Rh 0 0 0"], "supercell, in primitive vectors": [[6, 0, 0], [0, 6, 0], [0, 0, 6]]}, "Ge on the Rh site": {"place in the crystal, Å": [0.0, 0.0, 0.0], "nearest atoms, from there": ["Ge 0 0 0", "Rh 1.899 1.899 0", "Rh -1.899 -1.899 0", "Rh 1.899 0 1.899", "Rh 0 -1.899 1.899", "Rh -1.899 0 -1.899", "Rh 0 1.899 -1.899", "Rh 0 1.899 1.899", "Rh -1.899 0 1.899", "Rh -1.899 1.899 0", "Rh 0 -1.899 -1.899", "Rh 1.899 0 -1.899", "Rh 1.899 -1.899 0", "Rh 0 0 3.801", "Rh 0 3.801 0", "Rh -3.801 0 0", "Rh 3.801 0 0", "Rh 0 -3.801 0", "Rh 0 0 -3.801"]}}, "run_times": ["r²SCAN relaxation of the perfect crystal in our DFT code (1 atoms): 4 s on 8 vCPUs (AMD EPYC).", "r²SCAN relaxations from several starts, without symmetry, in our DFT code (64 atoms): 1,139 s on 16 vCPUs (AMD EPYC).", "r²SCAN search for lower electronic states in our DFT code (64 atoms): 683 s on 16 vCPUs (AMD EPYC).", "PBEsol stresses of the perfect crystal, for its volume, in our DFT code (1 atoms): 6 s on 8 vCPUs (AMD EPYC).", "PBEsol search for lower electronic states in our DFT code (64 atoms): 124 s on 16 vCPUs (AMD EPYC).", "RPBE stresses of the perfect crystal, for its volume, in our DFT code (1 atoms): 6 s on 8 vCPUs (AMD EPYC).", "RPBE search for lower electronic states in our DFT code (64 atoms): 135 s on 16 vCPUs (AMD EPYC).", "r²SCAN relaxation in our DFT code (216 atoms): 77 s on 16 vCPUs (AMD EPYC).", "r²SCAN residual resistivity in our DFT code, 3 runs (64 to 216 atoms): 43 to 557 s each on 16 vCPUs (AMD EPYC).", "PBEsol residual resistivity in our DFT code (216 atoms): 264 s on 16 vCPUs (AMD EPYC).", "RPBE residual resistivity in our DFT code (216 atoms): 239 s on 16 vCPUs (AMD EPYC).", "LAK stresses of the perfect crystal, for its volume, in our DFT code (1 atoms): 7 s on 8 vCPUs (AMD EPYC).", "LAK residual resistivity in our DFT code (216 atoms): 369 s on 16 vCPUs (AMD EPYC).", "r²SCAN single point on the perfect supercell in our DFT code, 2 runs (64 to 216 atoms): 8 to 53 s each on 16 vCPUs (AMD EPYC).", "PBEsol single point on the perfect supercell in our DFT code (216 atoms): 42 s on 16 vCPUs (AMD EPYC).", "RPBE single point on the perfect supercell in our DFT code (216 atoms): 40 s on 16 vCPUs (AMD EPYC).", "r²SCAN stresses of the perfect crystal, for its volume, in our DFT code (1 atoms): 9 s on 8 vCPUs (AMD EPYC)."]}